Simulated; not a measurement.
{"material": "amorphous Y₆₄Zr₃₆ oxide", "family": "amorphous high-κ oxides", "design": {"base": "Y", "second": "Zr", "second_percent": 36, "third": null, "third_percent": 0, "fourth": null, "fourth_percent": 0, "nitrogen": 0}, "nominal_atomic_percent": {"O": 62.69, "Y": 23.88, "Zr": 13.43}, "method": "One cell of this glass, which learned potentials quenched from the melt and DFT then relaxed. One cell's values scatter about the glass's. Springs kept the hot anions from pairing. So fast a quench leaves more disorder than a real glass has, and the composition may really crystallise or unmix. VASP then calculated the cells in r²SCAN+rVV10 at one k-point, without spin. A cell counts as relaxed if no force is over 0.15 eV/Å. A learned potential proposes how the ions follow a strain or a field, and directions in which it slides are pinned. That can leave one cell's modulus a fifth too high. The moduli are Voigt's averages, an upper bound. Neighbours are counted within 1.32 times the cation's usual distance to its three nearest anions, and their means are over the cations. The mean bond length averages each kind of bond's median. The formation energy is from the elements' crystals and molecules, whose runs had their own cutoff and k-meshes, with no correction. The electrons' responses are plain r²SCAN's. The spectrum is of independent electrons on a finer mesh, with the empty bands raised by HSE06's shift. Tauc's line is fitted where α is 30,000 to 200,000 per cm, and no gap is given where it ends well below the cells' lowest transitions. The index is at 633 nm, from ε∞ in a finite field, with that spectrum's dispersion.", "check_against_measurements": {"summary": "Against measurements on dense films and bulk glasses of oxides and oxynitrides, this method's mean error, and its root-mean-square error in a change, were: density 1% low and 5% (45 cases); Young's modulus 18% low and 21% (29 cases); index 1% high and 3% (34 cases); dielectric constant κ 3% low and 37% (76 cases); Tauc gap 13% low and 23% (31 cases, and 1 with no value). Over amorphous materials of all sorts, they were 1% high and 2% for 50 bond lengths, and 1% high and 13% for 53 coordination numbers. No formation energy or thermal conductivity was compared.", "properties": {"density": {"bar": "met", "least_change_taken_as_resolved": "12%"}, "Young's modulus": {"bar": "missed, with an error in a change of 21% (23% among films), against a bar of 11% and 64% for predicting no change", "least_change_taken_as_resolved": "26%"}, "refractive index": {"bar": "missed, with an error in a change of 4.1% among films, against a bar of 3.5% and 19% for predicting no change", "least_change_taken_as_resolved": "7%"}, "dielectric constant κ": {"bar": "missed, with an error in a change of 37% (45% among films), against a bar of 15% and 90% for predicting no change", "least_change_taken_as_resolved": "57%"}, "Tauc gap": {"bar": "missed, with an error in a change of 23%, against a bar of 9% and 39% for predicting no change", "least_change_taken_as_resolved": "26%"}, "mean bond length": {"bar": "missed, with an error in a change of 2.7% among films, against a bar of 2% and 22% for predicting no change", "least_change_taken_as_resolved": "4%"}, "mean coordination number": {"bar": "missed, with an error in a change of 13% (15% among films), against a bar of 10% and 69% for predicting no change", "least_change_taken_as_resolved": "17%"}}}, "known_limit": "In the comparison with measurements, five of nine films with much La or Zr had a calculated κ of 1.6 to 1.8 times the measured one, though two of LaLuO₃ had a third too little. So a rise in κ that comes from adding either may not be real.", "atoms_in_the_cell": {"O": 62, "Y": 24, "Zr": 13}, "density_g_per_cm3": 5.265, "youngs_modulus_gpa": 108.657, "mean_coordination": 6.216, "mean_bond_length_angstrom": 2.233, "formation_energy_ev_per_atom": -3.755, "static_dielectric_constant": 21.071, "refractive_index": 2.057, "tauc_gap_ev": 5.187, "bulk_modulus_gpa": 108.026, "shear_modulus_gpa": 40.776, "electronic_dielectric_constant": 4.099, "hse06_gap_between_levels_at_gamma_ev": 5.064, "failures": [], "structure_from_the_learned_potential": {"cubic_cell_side_angstrom": 11.07, "positions_angstrom": {"O": [[0.309, 7.288, 9.024], [10.845, 1.955, 10.934], [4.427, 9.408, 2.99], [9.274, 8.08, 4.606], [10.103, 6.956, 0.748], [8.756, 3.085, 8.879], [7.023, 7.749, 10.733], [2.938, 1.962, 10.939], [0.556, 8.085, 6.217], [0.101, 3.228, 2.561], [1.604, 10.495, 1.243], [9.304, 10.652, 4.859], [9.17, 8.788, 7.417], [6.843, 5.07, 3.028], [5.575, 4.91, 8.273], [1.294, 6.31, 2.582], [8.383, 5.266, 6.34], [6.759, 4.911, 10.94], [0.726, 0.731, 3.706], [9.84, 9.819, 9.841], [6.94, 7.932, 3.141], [1.464, 8.816, 3.668], [0.091, 4.548, 8.601], [6.151, 8.98, 5.957], [3.682, 1.597, 3.635], [8.824, 1.26, 2.566], [2.782, 4.621, 4.934], [5.11, 6.802, 0.998], [6.511, 1.275, 6.823], [2.535, 2.85, 8.144], [4.171, 0.565, 8.497], [2.479, 9.209, 8.58], [6.915, 2.805, 1.401], [5.221, 0.719, 1.003], [4.866, 3.143, 5.925], [7.364, 10.094, 1.563], [0.536, 10.709, 6.237], [0.988, 0.422, 8.913], [2.397, 7.689, 0.425], [6.739, 10.945, 4.115], [3.738, 5.323, 10.522], [5.87, 2.576, 9.902], [10.12, 9.669, 2.492], [4.775, 7.429, 8.54], [8.792, 6.584, 9.032], [2.753, 5.819, 7.529], [0.25, 5.569, 5.599], [8.011, 1.074, 10.614], [0.966, 5.037, 0.112], [3.717, 7.856, 5.914], [1.1, 2.323, 5.78], [9.306, 5.512, 3.019], [4.625, 9.733, 10.396], [6.925, 9.876, 8.575], [6.349, 2.446, 3.8], [3.816, 10.973, 5.796], [9.198, 2.827, 5.042], [3.894, 6.654, 3.37], [9.252, 4.494, 0.472], [9.36, 1.082, 7.104], [5.72, 6.159, 5.267], [3.526, 4.135, 2.18]], "Y": [[10.015, 6.622, 6.958], [7.88, 6.336, 4.566], [2.702, 10.703, 3.256], [9.808, 0.982, 9.317], [6.029, 0.336, 9.933], [5.517, 8.961, 1.1], [0.316, 9.404, 8.121], [4.938, 4.451, 3.989], [2.223, 0.855, 7.124], [4.697, 2.807, 8.099], [10.771, 0.82, 1.738], [4.545, 9.5, 7.581], [2.465, 7.115, 9.359], [1.374, 3.132, 10.075], [8.383, 3.4, 3.095], [0.626, 8.394, 1.545], [7.768, 10.428, 6.521], [8.055, 3.134, 6.867], [1.4, 4.253, 6.809], [2.725, 10.874, 10.362], [7.781, 6.243, 1.323], [1.99, 2.961, 3.734], [1.942, 6.749, 4.782], [4.653, 2.895, 0.711]], "Zr": [[10.346, 5.759, 10.009], [10.906, 5.093, 1.884], [5.084, 8.132, 4.403], [5.289, 1.273, 5.118], [10.431, 1.295, 5.326], [7.828, 3.137, 10.631], [4.612, 6.134, 6.982], [8.356, 8.604, 9.328], [10.957, 9.316, 4.82], [5.558, 6.167, 10.076], [3.227, 6.107, 1.471], [8.269, 9.563, 3.314], [6.819, 0.932, 2.227]]}}, "structure_relaxed_by_dft": {"cubic_cell_side_angstrom": 11.079, "positions_angstrom": {"O": [[0.311, 7.292, 9.028], [10.88, 1.961, 10.94], [4.418, 9.412, 2.997], [9.255, 8.091, 4.648], [10.115, 6.954, 0.741], [8.776, 3.1, 8.879], [7.031, 7.755, 10.744], [2.959, 1.965, 10.947], [0.555, 8.09, 6.214], [0.076, 3.239, 2.56], [1.594, 10.509, 1.243], [9.297, 10.664, 4.866], [9.196, 8.807, 7.446], [6.842, 5.066, 3.031], [5.568, 4.914, 8.282], [1.293, 6.318, 2.583], [8.386, 5.267, 6.345], [6.761, 4.917, 10.937], [0.722, 0.739, 3.698], [9.87, 9.835, 9.866], [6.935, 7.932, 3.13], [1.466, 8.819, 3.667], [0.111, 4.547, 8.61], [6.168, 8.98, 5.969], [3.667, 1.603, 3.659], [8.84, 1.246, 2.581], [2.787, 4.625, 4.942], [5.116, 6.802, 0.991], [6.513, 1.275, 6.836], [2.547, 2.85, 8.143], [4.168, 0.559, 8.512], [2.485, 9.213, 8.582], [6.949, 2.809, 1.395], [5.234, 0.724, 1.009], [4.877, 3.137, 5.928], [7.369, 10.1, 1.571], [0.535, 10.716, 6.224], [0.993, 0.423, 8.905], [2.406, 7.704, 0.429], [6.733, 10.949, 4.122], [3.728, 5.327, 10.532], [5.881, 2.576, 9.91], [10.129, 9.659, 2.526], [4.781, 7.436, 8.547], [8.802, 6.593, 9.03], [2.753, 5.829, 7.539], [0.25, 5.569, 5.597], [8.027, 1.082, 10.622], [0.969, 5.053, 0.111], [3.726, 7.863, 5.919], [1.091, 2.328, 5.784], [9.299, 5.535, 3.011], [4.631, 9.743, 10.408], [6.947, 9.886, 8.597], [6.34, 2.44, 3.776], [3.826, 10.983, 5.803], [9.184, 2.821, 5.043], [3.899, 6.659, 3.369], [9.257, 4.495, 0.463], [9.372, 1.082, 7.112], [5.725, 6.164, 5.27], [3.522, 4.134, 2.183]], "Y": [[10.025, 6.635, 6.954], [7.881, 6.342, 4.57], [2.701, 10.71, 3.263], [9.826, 0.992, 9.328], [6.036, 0.336, 9.943], [5.516, 8.963, 1.113], [0.32, 9.408, 8.119], [4.932, 4.448, 3.998], [2.228, 0.854, 7.12], [4.709, 2.799, 8.098], [10.782, 0.811, 1.729], [4.549, 9.503, 7.591], [2.464, 7.111, 9.371], [1.398, 3.152, 10.085], [8.406, 3.403, 3.087], [0.626, 8.402, 1.542], [7.78, 10.426, 6.546], [8.055, 3.136, 6.874], [1.413, 4.255, 6.811], [2.723, 10.883, 10.365], [7.766, 6.251, 1.332], [1.973, 2.969, 3.732], [1.945, 6.765, 4.788], [4.669, 2.899, 0.721]], "Zr": [[10.345, 5.757, 10.011], [10.906, 5.111, 1.877], [5.09, 8.132, 4.406], [5.3, 1.264, 5.11], [10.43, 1.292, 5.329], [7.833, 3.156, 10.625], [4.616, 6.139, 6.987], [8.378, 8.615, 9.354], [10.954, 9.325, 4.813], [5.561, 6.185, 10.082], [3.221, 6.111, 1.474], [8.262, 9.573, 3.325], [6.832, 0.937, 2.231]]}}, "run_times": ["melt and quench on the learned potential PET-MAD-S 1.6 (with VASP's single points, to correct its pressure), 6 runs (99 to 102 atoms): 6,467 to 18,135 s each on 4 vCPUs (AMD EPYC).", "r²SCAN+rVV10 relaxation in VASP, 6 runs (99 to 102 atoms): 412 to 1,031 s each on 16 vCPUs (AMD EPYC, Intel Xeon).", "r²SCAN response to a field in VASP, 4 runs (99 to 102 atoms): 1,726 to 3,500 s each on 16 vCPUs (AMD EPYC).", "r²SCAN+rVV10 force constants in VASP, 4 runs (99 to 102 atoms): 616 to 1,009 s each on 16 vCPUs (AMD EPYC).", "r²SCAN+rVV10 elastic constants in VASP, 5 runs (99 to 102 atoms): 948 to 1,249 s each on 16 vCPUs (AMD EPYC).", "HSE06 levels in VASP, 4 runs (99 to 102 atoms): 223 to 540 s each on 16 vCPUs (AMD EPYC, Intel Xeon).", "r²SCAN optical spectrum in VASP, 4 runs (99 to 102 atoms): 659 to 1,507 s each on 16 vCPUs (AMD EPYC).", "r²SCAN+rVV10 elastic constants in VASP, with no result: 1,279 s on 16 vCPUs (AMD EPYC)."]}